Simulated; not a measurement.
{"formula": "Al2(CN2)3", "space_group": "R-3c", "property": "point defect", "of": {"defect": "Ti on Al's site"}, "method": {"name": "r²SCAN supercell at one k-point, searched from several starting structures in PBEsol, relaxed in VASP, given its energies by single points in our DFT code, corrected for its size, and set against HSE06's band edges", "program": "VASP 6.6.1 for the supercells' structures, with our DFT code for their energies, our DFT code for the band edges and the permittivity, and pydefect 0.10.1 for the correction", "known_error": "Twenty-nine levels of Ti to Cu, nearly all in tetrahedral semiconductors, were 0.2 eV from measured ones on average, but both in gaps of over 3.5 eV were 0.8 too high; formation energies were 0.5 eV off for Schottky and Frenkel pairs, nearly all in halides, and a like calculation of neutral oxygen vacancies was 0.8 eV off. All those tests but the oxygen vacancies' had VASP's energies for the supercells, and not our DFT code's. The cells weren't relaxed again in our DFT code, which would usually change the energies only slightly. A capture's relaxation and emission peak are more sensitive to that."}, "notes": ["Charges from +1 to −3 were calculated, in a supercell of 88 atoms whose images lie 10.9 Å apart. There, at one mean-value k-point, away from Γ, VASP relaxed 23 defect structures with PBEsol, and then, with r²SCAN, the best at each charge that the defect held. A relaxation stops, often at its first step in the second functional, once it is predicted to gain under 4 meV more in the first or 8 meV in the second, and that gain is counted. One that runs out of steps may have up to 50 meV left. The size correction (after Kumagai and Oba) uses a static permittivity of 5.9 to 14.1 by axis.", "Each charge's spin was chosen at a k-point that splits degenerate levels, and in PBEsol unless another came close there, so a higher one may be the true one. Only the nearest neighbours are listed, so longer bonds may be left out. HSE06 often makes so wide a gap too narrow, by a few tenths of an eV or, in the widest, by over 2 eV, so levels may lie further from one edge or both than is given, and one just inside the true gap may be missed. The edges' error also passes into the formation energies of charged states, and of those with a shallow or localised carrier.", "The remaining notes are on the crystal's structure and ground state.", "The gap in r²SCAN is typically 20 to 30% too narrow, by our tests."], "caution": "Some of these results are doubtful; see the notes after them.", "structure": {"cell": {"a": 5.429, "c": 27.472}, "sites": [["Al", "12c", 0, 0, 0.1652], ["C", "18e", 0.3137, 0, 0.25], ["N", "36f", 0.001, 0.3874, 0.54]], "relaxed_in": "r²SCAN", "starting_structure": "a calculated one from the Alexandria database"}, "values": {"host_band_gap_eV": 4.17, "stable_charges": [1, 0, -1], "transition_levels": [{"charges": "+1/0", "above_valence_band_eV": 2.26, "below_conduction_band_eV": 1.92}, {"charges": "0/-1", "above_valence_band_eV": 3.87, "below_conduction_band_eV": 0.31}], "formation_energy_with_fermi_level_at_valence_band_top_eV": {"+1": -1.37, "0": 0.89, "-1": 4.76, "-2": 9.44}, "formation_energy_with_fermi_level_in_mid_gap_eV": 0.72, "growth_for_these_energies": {"chemical_potentials_from_elements_at_0_K_eV": {"Ti": -3.98, "Al": -3.26}, "in_equilibrium_with": ["the phases into which the crystal would decompose, in its place", "solid AlN from the Materials Project", "solid Ti₈N₉ from our own calculations"]}, "unpaired_electrons": {"+1": 0, "0": 1, "-1": null}, "capture_of_a_carrier": {"charge_before": 0, "captures": "hole", "zero_phonon_line_eV": 2.26, "relaxation_energy_eV": 0.64, "mean_phonon_energy_meV": 110, "huang_rhys_factor": null, "classical_barrier_to_nonradiative_capture_eV": null, "emission_peak_if_radiative_eV": 1.62, "emission_width_at_300_K_eV": 0.63}}, "ground_state": {"method": "r²SCAN", "program": "our DFT code", "energy_above_hull_meV_per_atom": 70, "magnetic_order": "none"}, "notes_on_the_results": {"notes": ["Aligned by the mean electrostatic potential, HSE06's valence-band top lies 0.54 eV below r²SCAN's, and its conduction-band bottom 0.23 eV above r²SCAN's, whose gap is 3.41 eV with the supercell's settings. Unless it is said below, a deep level stays put while those edges move, so its depth changes by that edge's shift.", "The formation energies and levels are from single points in our DFT code with r²SCAN, at the same k-point, on the structures that VASP relaxed: the perfect cell's and the defect's at charges of +1, 0, −1, −2 and −3. The elements' energies are our DFT code's too, as the chemical potentials are. The structures, the spins, the orbitals that decide which states count and the relaxation that follows a capture are VASP's. So are r²SCAN's own gap and band edges above, and the energy by which the perfect crystal traps a carrier, which therefore compares only roughly with the energies here.", "At a charge of +1, it has 6 N at 2.04 to 2.07 Å, where Al had 6 N at 1.98 to 2.04 Å. At a charge of 0, with one unpaired electron and 93% of the atoms' spin on one Ti, it has 6 N at 2.10 to 2.14 Å, where Al had 6 N at 1.98 to 2.04 Å. At a charge of −1, with two unpaired electrons and 82% of the atoms' spin on one Ti, it has 6 N at 2.15 to 2.21 Å, where Al had 6 N at 1.98 to 2.04 Å.", "By these energies the crystal can't form from N₂ at 1000 K and 1 bar (−1.03 eV for N), so, of the growths that its competing phases allow, the one that needs the least of that gas is taken, whether or not it is the best. These energies put the crystal 64 meV per atom above its competing phases of other formulas, so it is taken as level with them, which narrows the chemical potentials' range or fixes them.", "At a charge of 0 the defect can capture a hole from the valence-band top, which frees 2.26 eV. The atoms then move, by 1.0 amu^½ Å in mass-weighted distance, and give 0.64 eV to phonons, so the emission peaks at 1.62 eV. Of that relaxation, 0.30 eV is the correction for the cell's size, mostly for the ions' polarisation beyond it. The motion and its forces are only those within the cell. By the forces that set off that motion, the phonons' mean energy is 110 meV. That makes the band 0.62 eV wide at half its height in the cold, and 0.63 eV at 300 K. The classical barrier to capture and the Huang–Rhys factor are too sensitive to the small forces that were left on the initial structure to be given. Any error in HSE06's gap passes into these energies. Stiff modes rule the phonons' mean energy, so a Huang–Rhys factor made from it would be a lower bound. This isn't the light of a transition within Ti's own d or f shells, which wasn't calculated. The hole is taken from its band's edge, though by this method it first traps itself in this crystal, by perhaps 0.24 eV, which would lower the zero-phonon line by as much. In our tests in GaN, this method's emission peaks were 0.15 to 0.9 eV too low.", "Where Ti has a partly filled d or f shell, its levels are less sure, since r²SCAN misplaces such a shell. The spin isn't settled, since with no unpaired electrons the charge of −1 lies only about 0.12 eV higher than with two.", "With the Fermi level at the valence-band top, the formation energy is 15.78 eV at a charge of −3. By these runs that charge is never stable, and in a larger cell the defect may not keep it.", "With the Fermi level less than 1.37 eV above the valence-band top its energy is below zero, so it would form until it had pushed the Fermi level back. No growth is in equilibrium with so unstable a crystal. Its own atoms' chemical potentials are on average 0.06 eV higher than those that are used, and one element's may be many times that, which would shift the formation energies, but not the levels."]}, "run_times": {"this_property": ["Our DFT code, r²SCAN single point (22 atoms, 49 k-points): 4 s on 4 vCPUs (AMD EPYC 9R45).", "Our DFT code, HSE06 single point with band energies (22 atoms, 25 k-points, bands at 2 k-points): 28 s on 16 vCPUs (AMD EPYC).", "Our DFT code, r²SCAN single point with band energies (22 atoms, 108 k-points, bands at 4 k-points): 8 s on 4 vCPUs (AMD EPYC).", "Our DFT code, r²SCAN DFPT Γ-point phonons, permittivity and Born charges with their ground state (22 atoms, 49 k-points, further k-points of its own for the field's response): 25 s on 16 vCPUs (AMD EPYC).", "pydefect, finite-size charge corrections, 29 runs: 2 s each on 4 vCPUs (AMD EPYC), summing to 58 s.", "Our DFT code, r²SCAN single point, 6 runs (88 atoms, 1 k-point): from 17 s to 91 s (spin-polarised, charged cell) on 4 vCPUs (Intel Xeon), summing to 5.2 min.", "Its runs, timed or not, include those on the perfect crystal, and any on an element, but not those behind its hull of competing phases."]}}